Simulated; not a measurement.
{"formula": "C20H12FeN8Pd", "space_group": "P-1", "property": "Seebeck coefficient against doping and temperature", "of": {"carriers": "electrons"}, "method": {"name": "Boltzmann equation at a constant relaxation time, on HSE06's bands with spin–orbit coupling, as our own script fitted them to its levels and r²SCAN's", "program": "The DFT code and BoltzTraP2 26.3.1", "known_error": "In our only tests with gaps over 1 eV in r²SCAN, on three oxides and TiCoSb, whose gaps reach 2.2 eV, it fell short of all 14 measured coefficients, typically by a third."}, "notes": ["BoltzTraP2 interpolated the bands from 117 k-points that symmetry leaves distinct, and misses further points near the edges by about 2 meV.", "Each mass is that of one parabolic band with as many electrons and the same conductivity or Seebeck coefficient.", "The values without an axis are for grains of all orientations side by side. In so low a symmetry the axes are the conductivity's principal ones, which are found anew at each doping and temperature.", "While one sign of carrier conducts, the coefficient depends on how the relaxation time changes with energy, and not on its length. The second set of values has scattering in proportion to the density of states, which in doped crystals missed measurements by more, nearly always falling short, and sometimes had the wrong sign.", "The highest power factor is sought among the dopings of 10¹⁷ to 10²¹ per cm³ that give the coefficient the carriers' own sign, and leave the Fermi level within 0.5 eV of the gap.", "Doping only moves the Fermi level in the static crystal's bands, which is crude at 10²¹ per cm³. Phonon drag and polarons are left out, and whether the crystal can be so doped or so heated isn't calculated.", "The remaining notes are on the crystal's structure and ground state.", "The gap in r²SCAN+rVV10 is typically 20 to 30% too narrow, by our tests."], "caution": "Some of these results are doubtful; see the notes after them.", "values": {"net_doping_per_cm3": [1e+18, 1e+19, 1e+20, 1e+21], "seebeck_coefficient_microvolt_per_K": {"300 K": [-735, -536, -336, -124], "600 K": [-735, -536, -336, -120], "900 K": [-741, -543, -343, -131]}, "seebeck_coefficient_with_scattering_by_density_of_states_microvolt_per_K": {"300 K": [-745, -546, -347, -141], "600 K": [-748, -549, -350, -136], "900 K": [-756, -557, -358, -148]}, "seebeck_coefficient_by_axis_microvolt_per_K": {"best conducting": {"300 K": [-731, -532, -333, -118], "600 K": [-731, -533, -333, -116], "900 K": [-734, -535, -335, -120]}, "second": {"300 K": [-767, -568, -369, -158], "600 K": [-755, -557, -357, -141], "900 K": [-775, -577, -377, -173]}, "third": {"300 K": [-715, -516, -316, -102], "600 K": [-723, -525, -325, -109], "900 K": [-739, -541, -341, -133]}}, "conductivity_over_relaxation_time_1e18_per_ohm_m_s": {"300 K": [0.0011, 0.011, 0.11, 0.95], "600 K": [0.00068, 0.0068, 0.067, 0.56], "900 K": [0.00049, 0.0049, 0.049, 0.41]}, "conductivity_over_relaxation_time_by_axis_1e18_per_ohm_m_s": {"best conducting": {"300 K": [0.0027, 0.027, 0.26, 2.3], "600 K": [0.0016, 0.016, 0.16, 1.3], "900 K": [0.0011, 0.011, 0.11, 0.92]}, "second": {"300 K": [0.00044, 0.0044, 0.043, 0.43], "600 K": [0.00033, 0.0033, 0.033, 0.3], "900 K": [0.00027, 0.0027, 0.026, 0.24]}, "third": {"300 K": [0.00021, 0.0021, 0.021, 0.16], "600 K": [0.00011, 0.0011, 0.011, 0.089], "900 K": [8e-05, 0.0008, 0.0079, 0.064]}}, "fermi_level_above_the_conduction_band_bottom_eV": {"300 K": [-0.19, -0.13, -0.07, 0.0], "600 K": [-0.4, -0.28, -0.16, -0.03], "900 K": [-0.62, -0.44, -0.26, -0.06]}, "conductivity_mass_in_electron_masses": {"300 K": [25, 25, 26, 30], "600 K": [41, 41, 42, 50], "900 K": [57, 57, 58, 69]}, "seebeck_mass_in_electron_masses": {"300 K": [6.5, 6.5, 6.3, 4.7], "600 K": [3.2, 3.2, 3.2, 2.2], "900 K": [2.3, 2.3, 2.2, 1.7]}, "highest_power_factor_over_relaxation_time_1e10_W_per_m_K2_s": {"300 K": 1.9, "600 K": 1.1, "900 K": 0.89}, "doping_at_that_power_factor_per_cm3": {"300 K": 4e+20, "600 K": 4e+20, "900 K": 5e+20}, "seebeck_coefficient_at_that_power_factor_microvolt_per_K": {"300 K": -206, "600 K": -204, "900 K": -205}, "gap_of_these_bands_eV": 2.87}, "structure": {"cell": {"a": 7.04, "b": 7.081, "c": 9.925, "alpha": 72.32, "beta": 74.01, "gamma": 89.84}, "sites": [["Fe", "1a", 0, 0, 0], ["Pd", "1e", 0.5, 0.5, 0], ["C", "2i", 0.0746, 0.6148, 0.7114], ["C", "2i", 0.0611, 0.2381, 0.4896], ["C", "2i", 0.086, 0.3198, 0.3375], ["C", "2i", 0.1284, 0.7802, 0.4085], ["C", "2i", 0.1398, 0.8604, 0.258], ["C", "2i", 0.2171, 0.172, 0.5513], ["C", "2i", 0.2635, 0.6322, 0.6097], ["C", "2i", 0.2926, 0.7155, 0.4601], ["C", "2i", 0.3072, 0.7011, 0.9725], ["C", "2i", 0.3213, 0.3073, 0.9737], ["N", "2i", 0.0172, 0.0917, 0.7893], ["N", "2i", 0.1892, 0.8155, 0.9712], ["N", "2i", 0.1995, 0.1064, 0.6927], ["N", "2i", 0.2049, 0.1936, 0.9716], ["H", "2i", 0.0568, 0.5495, 0.8285], ["H", "2i", 0.232, 0.3323, 0.2598], ["H", "2i", 0.2808, 0.8824, 0.1738], ["H", "2i", 0.3655, 0.1752, 0.4794], ["H", "2i", 0.3865, 0.5778, 0.6524], ["H", "2i", 0.4381, 0.7327, 0.3809]], "relaxed_in": "r²SCAN+rVV10", "starting_structure": "a measured one from the Crystallography Open Database"}, "ground_state": {"method": "r²SCAN+rVV10", "program": "dft", "energy_above_hull_meV_per_atom": 264, "magnetic_order": "none"}, "notes_on_the_results": {"notes": ["The electrons are so heavy that they may hop rather than move in bands, which the calculation assumes.", "The bands are r²SCAN's, corrected by a fit to HSE06's own levels at 61 k-points. Near the edges the fit misses a point that is left out of it by about 20 meV, on average.", "The bands have a gap of 2.87 eV, against a gap of 1.67 eV in r²SCAN with spin–orbit coupling.", "Within 0.3 eV of their bottom, the conduction bands have minima at the zone-boundary point k = (0, 0, 0.5) (one valley). Here k is in the reciprocal axes of the conventional cell. Near the valence band's top the fit misses one of HSE06's own levels by 71 meV. Valleys with a barrier of under 15 meV between them count as one."]}, "run_times": {"this_property": ["r²SCAN single point, 2 runs (42 atoms): 8 s (30 k-points) and 22 s (120 k-points) on 16 vCPUs (AMD EPYC).", "r²SCAN single point with band energies, 3 runs (42 atoms, 30 k-points): from 10 s (bands at 15 k-points) to 23 s (bands at 106 k-points) on 16 vCPUs (AMD EPYC), summing to 47 s.", "r²SCAN+SOC single point with band energies, 4 runs (42 atoms, 30 k-points): from 32 s (bands at 72 k-points) to 1.9 min (bands at 63 k-points) on 16 vCPUs, summing to 4.2 min.", "Gaussian-process model of a hybrid's correction to the bands, 5 runs: 1 to 2 s each on 4 vCPUs (AMD EPYC), summing to 7 s.", "HSE06+SOC single point with band energies, 5 runs (42 atoms, 12 k-points, light settings): from 2.5 min to 4.1 min (both of those: bands at 12 k-points) on 32 vCPUs (Intel Xeon), summing to 16 min.", "BoltzTraP2, band interpolation and Boltzmann transport (42 atoms, 8 bands, 117 irreducible k-points): 2 s on 4 vCPUs (AMD EPYC).", "BoltzTraP2, band interpolation and search for valleys (42 atoms, 8 bands, 117 irreducible k-points): 2 s on 4 vCPUs (AMD EPYC).", "Together these used 9.9 vCPU-hours."]}}